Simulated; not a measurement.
{"formula": "CdPdCl4", "space_group": "P2_1/c", "property": "Bader charges", "method": {"name": "r²SCAN+rVV10, with Bader's analysis of the density", "program": "our DFT code", "known_error": "In our tests on over 100 crystals, our DFT code's and VASP's mean charges of an element differed by 0.01 e in the median, and by about 0.3 e at most, in perchlorates, where our DFT code's match a calculation with all the electrons."}, "notes": ["A Bader charge is not an oxidation state: in a salt it's usually smaller, and in an alloy it also counts how the atoms share the space.", "Our own script averages the atoms' charges, and gives any maximum of the density on a bond between two like atoms of a non-metal or metalloid to those atoms."], "caution": "The crystal's structure or ground state is in some doubt; see the notes after the results.", "structure": {"cell": {"a": 6.295, "b": 3.901, "c": 12.638, "beta": 115.8}, "sites": [["Cd", "2a", 0, 0, 0], ["Pd", "2d", 0.5, 0, 0.5], ["Cl", "4e", 0.2015, 0.1589, 0.867], ["Cl", "4e", 0.3062, 0.503, 0.1198]], "relaxed_in": "r²SCAN+rVV10", "starting_structure": "a calculated one from the Alexandria database"}, "values": {"mean_charges_e": {"Cd": 1.21, "Pd": 0.7, "Cl": -0.48}, "mean_basin_volumes_Å3": {"Cd": 16.4, "Pd": 16.9, "Cl": 26.6}}, "ground_state": {"method": "r²SCAN+rVV10", "program": "our DFT code", "energy_above_hull_meV_per_atom": 38, "magnetic_order": "none"}, "notes_on_the_results": {"notes": ["The remaining notes are on the crystal's structure and ground state.", "In our tests on compounds of Rh, Ir, Pd, Pt or Au with oxygen or a halogen, so narrow a gap in r²SCAN+rVV10 was typically 45 to 65% narrower than HSE06's, which may itself be too wide."]}, "run_times": {"this_property": ["Our DFT code, r²SCAN+rVV10 single point with Bader charges (12 atoms, 144 k-points): 14 s on 16 vCPUs (Intel Xeon)."]}}